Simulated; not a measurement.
{"formula": "C6H8Cl2N4", "space_group": "C2/c", "property": "relaxed structure and formation energy", "method": {"name": "r²SCAN+rVV10", "program": "dft", "known_error": "On molecular and organic crystals with hydrogen in our tests, none with a Hubbard U, it put 14 formation energies 0.1 eV per atom below their measured enthalpies, and made volumes 5% too small, on average. Its competing phases and elements may have used any of our builds. Put on one zero, their energies agreed within 0.13 meV per atom in nine of ten, but about one magnetic run in fifty ended in another state."}, "notes": ["The hull is built from a list of measured and predicted phases of these elements, in the same method. Most of those were relaxed by a learned potential and then loosely by DFT, which in a few left the potential's cell as it was.", "The formation energy leaves out zero-point energy, which matters with so much hydrogen, and in our tests those of compounds rich in N–H bonds lay 0.06 to 0.19 eV per atom below their measured enthalpies.", "The cohesive energy is relative to free atoms, and not to free molecules.", "An organic compound can lie far above the hull and still keep, since its bonds change only over high barriers.", "The groups are judged by their atoms' distances, and leave out bonds to metals.", "A label such as C1 counts that element's sites, in the structure's order.", "The formation energy is relative to graphite, H₂ molecules, N₂ molecules and Cl₂ molecules.", "In a crystal of molecules, the gap in r²SCAN+rVV10 was typically 35 to 45% narrower than by G₀W₀ in our tests."], "values": {"formation_energy_eV_per_atom": -0.177, "energy_above_hull_meV_per_atom": 251, "cohesive_energy_eV_per_atom": 4.51, "band_gap_eV": 3.81, "gap_is_direct": true, "least_direct_gap_eV": 3.81, "density_g_per_cm3": 1.59, "volume_Å3_per_atom": 10.8, "magnetic_order": "none", "covalent_groups_of_non_metals_per_formula_unit": {"C6H8N4": 1}, "dimensions_of_bonding": 0, "is_polar": false, "nearest_neighbours_Å": {"H–N": 1.05, "C–H": 1.08, "C–C": 1.4, "H–Cl": 1.98}, "neighbours": {"C1 and C2": "3 C at 1.40 to 1.45 Å", "C3 and C4": "1 H at 1.08 Å, 1 N at 1.33 Å and 1 C at 1.40 Å (N–C–C 108°)", "H1 and H2": "1 N at 1.05 Å, facing 1 Cl at 1.98 to 2.00 Å (N–H···Cl 174 to 176°)", "H3 and H4": "1 C at 1.08 Å", "N1 and N2": "1 H at 1.05 Å, 1 C at 1.33 Å and 1 N at 1.33 to 1.34 Å (C–N–N 109°)", "Cl": "2 H at 1.98 and 2.00 Å (121° apart)"}, "lowest_mixture_of_other_formulas": [{"formula": "NH4Cl", "space_group": "P-43m", "share_of_atoms": 0.6, "formation_energy_eV_per_atom": -0.706, "structure_is_from": "the Materials Project"}, {"formula": "C", "share_of_atoms": 0.3}, {"formula": "N2", "space_group": "P4_2/mnm", "share_of_atoms": 0.1, "formation_energy_eV_per_atom": -0.047, "structure_is_from": "the Materials Project"}], "energy_above_that_mixture_meV_per_atom": 251}, "structure": {"cell": {"a": 12.875, "b": 10.919, "c": 6.598, "beta": 111.3}, "sites": [["C", "4e", 0, 0.0682, 0.25], ["C", "4e", 0, 0.2008, 0.25], ["C", "8f", 0.083, 0.2784, 0.2341], ["C", "8f", 0.0919, 0.0095, 0.7944], ["H", "8f", 0.0921, 0.4759, 0.2462], ["H", "8f", 0.099, 0.2077, 0.7917], ["H", "8f", 0.1623, 0.2579, 0.2199], ["H", "8f", 0.1794, 0.0104, 0.3357], ["N", "8f", 0.0493, 0.3932, 0.2382], ["N", "8f", 0.0554, 0.1248, 0.7777], ["Cl", "8f", 0.1747, 0.3676, 0.7942]], "relaxed_in": "r²SCAN+rVV10", "before_relaxation": {"source": "a measured one from the Crystallography Open Database", "space_group": "C2/c", "cell": {"a": 12.989, "b": 10.899, "c": 6.867, "beta": 110.54}, "sites": [["C", "4e", 0, 0.0658, 0.25], ["C", "4e", 0, 0.1993, 0.25], ["C", "8f", 0.0824, 0.2769, 0.2372], ["C", "8f", 0.0904, 0.0121, 0.793], ["H", "8f", 0.0802, 0.461, 0.237], ["H", "8f", 0.0852, 0.2, 0.786], ["H", "8f", 0.1436, 0.2566, 0.212], ["H", "8f", 0.1621, 0.008, 0.325], ["N", "8f", 0.0495, 0.3918, 0.2412], ["N", "8f", 0.0548, 0.1274, 0.7767], ["Cl", "8f", 0.175, 0.3689, 0.7913]]}}, "measured": ["Measured at an unlisted temperature: a = 12.989 Å, b = 10.899 Å, c = 6.867 Å and β = 110.54° (Boldog et al., Crystal Growth & Design, 2009; COD 4509500). The relaxed volume is 5.1% smaller. In the measured cell, the relaxed fractional coordinates put every atom but H within 0.04 Å of its measured place, and every H within 0.23 Å. A measured place of H is often rough, above all where it was found with X-rays, which hardly see H and put it too near the atom that it is bonded to."], "notes_on_the_results": {"notes": ["DFT reaches this structure both by itself and after a learned potential has taken the relaxation's first steps. No distortion of lower symmetry was looked for, except any that an order of spins or orbitals brings, so the crystal may be unstable against one.", "Its volume ends 5% smaller than in the measured structure from which it began. The calculation leaves out thermal and zero-point expansion.", "The strongest bonds, judged by their lengths, form separate C₆H₈N₄ groups and single Cl atoms, and the shortest contact between those is H–Cl at 1.98 Å. Between atoms other than H it is N–Cl at 3.02 Å.", "Another structure of this formula, a measured one (COD 2005472) in space group C2/m, made of separate Cl and C₆H₈N₄ groups whose atoms are bonded differently, lies 67 meV per atom below the crystal. That structure has a formation energy of −0.244 eV per atom and 11.0 Å³ per atom, and is listed with 20 atoms in its primitive cell. On its own mesh of k-points, that structure's gap is 2.9 eV in r²SCAN+rVV10.", "No moments survive from a start with parallel spins.", "The band gap is direct, at the zone-boundary point k = (1, 0, 0). Here k is in the reciprocal axes of the conventional cell."]}, "run_times": {"relaxation_and_ground_state": ["The learned potential PET-MAD, first guess at the structure, which DFT may not use (40 atoms): 19 s on 4 vCPUs (AMD EPYC).", "r²SCAN+rVV10 single point, 2 runs (40 atoms, spin-polarised): 13 s (30 k-points) and 34 s (24 k-points) on 16 vCPUs (Intel Xeon).", "r²SCAN+rVV10 relaxation, 5 runs (40 atoms): from 11 s (30 k-points, 2 steps) to 28 s (24 k-points, 11 steps) on 16 vCPUs (Intel Xeon), summing to 99 s.", "r²SCAN+rVV10 single point with band energies, 2 runs (40 atoms, 30 k-points): 9 s (bands at 26 k-points) and 14 s (bands at 67 k-points) on 16 vCPUs.", "Together these used 46 vCPU-minutes."]}}